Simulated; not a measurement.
{"formula": "PtPTe", "space_group": "Pbcn", "property": "band gap", "method": {"name": "HSE06, without phonons or spin–orbit coupling, but for the values that name the coupling", "program": "dft", "known_error": "In our tests on nine compounds of Pd, Pt or Ir without moments, none an oxide, fluoride or chloride, HSE06 missed the measured gap by 0.3 eV on average, either way."}, "notes": ["HSE06's band edges were sought on its k-mesh, at points where the ground state's bands lie at or near their edges, and where its own levels pointed to a narrower gap. So a place that symmetry doesn't fix is usually taken from those bands, and is only rough.", "The change that spin–orbit coupling makes to the gap is from HSE06 made self-consistent with it.", "Coordinates of k are in the reciprocal axes of the conventional cell."], "values": {"band_gap_eV": 1.78, "gap_type": "direct", "valence_top_at": "near k = (0, 0.13, 0)", "conduction_bottom_at": "near k = (0, 0.13, 0)", "least_direct_gap_eV": 1.78, "band_gap_with_spin_orbit_eV": 1.73, "least_direct_gap_with_spin_orbit_eV": 1.73}, "structure": {"cell": {"a": 14.835, "b": 6.038, "c": 6.099}, "sites": [["Pt", "8d", 0.1014, 0.2301, 0.1422], ["P", "8d", 0.0729, 0.1158, 0.7879], ["Te", "8d", 0.1539, 0.3692, 0.5268]], "relaxed_in": "r²SCAN+rVV10", "starting_structure": "a guess, made by putting other elements into a known structure and scaling its cell"}, "ground_state": {"method": "r²SCAN+rVV10", "program": "dft", "energy_above_hull_meV_per_atom": 196, "band_gap_eV": 1.19, "band_gap_with_spin_orbit_eV": 1.14, "magnetic_order": "none"}, "notes_on_the_results": {"notes": ["The valence bands are as high at Γ, to within 0.01 eV."]}, "run_times": {"this_property": ["HSE06 single point with band energies (24 atoms, 36 k-points, bands at 9 k-points): 46 s on 32 vCPUs (AMD EPYC).", "HSE06 single point with band energies (24 atoms, 8 k-points, bands at 1 k-point): 21 s on 16 vCPUs (AMD EPYC).", "HSE06+SOC single point with band energies (24 atoms, 8 k-points, bands at 1 k-point): 2.0 min on 32 vCPUs (Intel Xeon).", "Together these used 95 vCPU-minutes."]}}